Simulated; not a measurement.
{"formula": "MoS2", "space_group": "P6_3/mmc", "property": "a dopant's or impurity's charge states, levels and formation energy", "of": {"defect": "Br on S's site"}, "series": ["Guests on S's site in MoS2 (P6_3/mmc)", "Br on S's site in different crystals"], "results": {"r²SCAN+rVV10": {"method": {"name": "r²SCAN+rVV10 supercell at one k-point, searched from several starting structures in PBEsol, corrected for its size, and set against HSE06's band edges, with the energies of the states that are stable or nearly so from a larger supercell of 114 atoms at four k-points", "program": "VASP 6.6.1 for the supercells and the alignment of the band edges, and our DFT code for the host's permittivities, gap in HSE06 and competing phases, with our own scripts for the search, the relaxations and the size correction", "known_error": "As it's run here, 16 levels of single donors were 0.12 eV from measured ones on average, or 39% of their mean depth. It gave no value for 4 more, which may be the harder ones. The tests of the method as it's run here weren't blind: the calculation, and our rules for which values count, were refined after results on those cases had been seen, though nothing was fitted to them. With earlier builds and no larger supercell, a blind test missed our pass mark on 20 donors, whose depths were 0.15 eV from measured ones on average (75% of the mean depth). Formation energies were checked only for 8 interstitial 3d metals in Si, and were 0.43 eV (16%) from measured ones on average, and mostly too low.", "formation_energies": "They are VASP's, all shifted by under 0.01 eV, which is our DFT code's difference from it on single points at a charge of +1, each with its own elements. That is because VASP's PAW files here are lighter."}, "values": {"host_band_gap_in_HSE06_eV": 1.48, "stable_charges": [1, 0, -1], "transition_levels": [{"charges": "+1/0", "above_valence_band_eV": 1.03, "below_conduction_band_eV": 0.44}, {"charges": "0/-1", "above_valence_band_eV": 1.37, "below_conduction_band_eV": 0.11}], "formation_energy_with_fermi_level_at_valence_band_top_eV": {"+1": 0.55, "0": 1.58, "-1": 2.96}, "formation_energy_with_fermi_level_in_mid_gap_eV": 1.29, "growth_for_these_energies": {"favours_the_defect": "most", "chemical_potentials_from_elements_at_0_K_eV": {"Br": -1.3, "S": -1.49}, "in_equilibrium_with": ["solid MoSBr from the Materials Project"]}, "unpaired_electrons": {"+1": 0, "0": 1, "-1": 2}}, "bader_charges": {"method": "Bader's partition of r²SCAN+rVV10's density in our DFT code, on VASP's structures and spins, in units of e. They are usually much smaller than formal charges.", "by_the_cell's_charge": {"+1": {"guest": -0.33, "atom_that_it_replaces": -0.66, "nearest_neighbours": [{"element": "Mo", "count": 3, "mean_charge": 1.3, "in_the_perfect_crystal": 1.32}]}, "0": {"guest": -0.39, "atom_that_it_replaces": -0.66, "nearest_neighbours": [{"element": "Mo", "count": 3, "mean_charge": 1.27, "in_the_perfect_crystal": 1.32}, {"element": "S", "count": 2, "mean_charge": -0.66, "in_the_perfect_crystal": -0.66}]}, "−1": {"guest": -0.45, "atom_that_it_replaces": -0.66, "nearest_neighbours": [{"element": "Mo", "count": 3, "mean_charge": 1.24, "in_the_perfect_crystal": 1.32}, {"element": "S", "count": 5, "mean_charge": -0.69, "in_the_perfect_crystal": -0.66}]}}}, "second_code": {"method": "Our DFT code repeated the stable states in r²SCAN+rVV10 as single points on VASP's structures and spins, with its own PAW files and its own energies of the elements. It then searched each for a lower electronic state, with the spin free and the atoms held. The structures, the band edges, any change in a larger supercell and any hydrogen-like estimate are taken from the first calculation, so those aren't checked.", "levels_above_valence_band": {"(+1/0)": {"VASP_eV": 1.03, "dft_eV": 1.03, "difference_as_percent_of_the_gap": -0.2}, "(0/−1)": {"VASP_eV": 1.37, "dft_eV": 1.36, "difference_as_percent_of_the_gap": -0.6}}, "formation_energy_from_the_elements_in_mid_gap": {"VASP_eV": 1.48, "dft_eV": 1.48, "difference_as_percent": -0.3}, "search_by_charge": {"+1": "It found no state more than 0.05 eV lower.", "0": "It found no state more than 0.05 eV lower.", "−1": "It found no state more than 0.05 eV lower."}}, "g0w0": {"method": "Our DFT code ran G₀W₀ from r²SCAN, without spin–orbit coupling, on the host's own cell, with a k-mesh of 5×5×2, and on the defect's closed shells, with the supercell's 54 sites and one k-point. A closed shell's quasiparticle gives the level with the atoms held, and our own code corrects that for the cell's size, taking its charge as a point. It also adds the change that treating the layers as dielectric slabs makes to r²SCAN+rVV10's level in that cell. VASP's energy of the relaxation that follows is added where an electron leaves, and subtracted where one arrives. A level that takes several electrons at once is the mean of its steps. These levels weren't converged in the cell's size or checked against measurements, and a d or f level can depend strongly on the functional from which G₀W₀ starts.", "host's_gap_eV": 1.41, "levels": {"(+1/0)": {"r²SCAN+rVV10's_level_as_percent_of_HSE06's_gap": 70, "G₀W₀'s_level_above_its_valence_band_eV": 0.98, "as_percent_of_its_gap": 69, "steps": [{"from_charge": 1, "to_charge": 0, "G₀W₀'s_level_with_the_atoms_held_eV": 1.1, "r²SCAN+rVV10's_relaxation_energy_eV": 0.12}]}}}}, "HSE06": {"method": {"name": "HSE06 supercell at one k-point, with the atoms relaxed from where r²SCAN+rVV10 left them after a search in PBEsol, and corrected for its size, with r²SCAN+rVV10's changes of energy in a larger supercell of 114 atoms at four k-points", "program": "Our DFT code, after the semilocal runs in VASP 6.6.1, with our own scripts for the search, the relaxations and the size correction", "known_error": "As it's run here, 19 levels of single donors were 0.10 eV from measured ones on average, or 32% of their mean depth. It gave no value for 1 more, which may be the harder ones. The tests of the method as it's run here weren't blind: the calculation, and our rules for which values count, were refined after results on those cases had been seen, though nothing was fitted to them. With an earlier build of VASP, no larger supercell and the atoms held, a blind test missed our pass mark on 20 donors, whose depths were 0.13 eV from measured ones on average (59% of the mean depth)."}, "values": {"host_band_gap_eV": 1.35, "stable_charges": [1, 0, -1], "transition_levels": [{"charges": "+1/0", "above_valence_band_eV": 0.91, "below_conduction_band_eV": 0.43}, {"charges": "0/-1", "above_valence_band_eV": 1.26, "below_conduction_band_eV": 0.09}], "capture_of_a_carrier": {"check_of_the_relaxation_energy": {"method": "r²SCAN+rVV10 in VASP, on its own structures, corrected for each cell's size", "in_the_first_supercell_at_one_k_point_eV": 0.12, "in_114_atoms_with_four_k_points_eV": 0.14}, "charge_before": 0, "captures": "hole", "zero_phonon_line_eV": 0.91, "relaxation_energy_eV": 0.2, "mean_phonon_energy_meV": 28, "huang_rhys_factor": 7.4, "classical_barrier_to_nonradiative_capture_eV": 0.62, "emission_peak_if_radiative_eV": 0.71, "emission_width_at_300_K_eV": 0.25}}}, "DD-RSH-CAM": {"method": {"name": "DD-RSH-CAM supercell at one k-point, with the atoms relaxed from where r²SCAN+rVV10 left them after a search in PBEsol, and corrected for its size, with r²SCAN+rVV10's changes of energy in a larger supercell of 114 atoms at four k-points", "program": "Our DFT code, after the semilocal runs in VASP 6.6.1, with our own scripts for the search, the relaxations and the size correction", "known_error": "As it's run here, 20 levels of single donors were 0.15 eV from measured ones on average, or 50% of their mean depth, and mostly too deep. The tests of the method as it's run here weren't blind: the calculation, and our rules for which values count, were refined after results on those cases had been seen, though nothing was fitted to them. With an earlier build of VASP, no larger supercell and the atoms held, a blind test missed our pass mark on 17 donors, whose depths were 0.19 eV from measured ones on average (79% of the mean depth)."}, "values": {"host_band_gap_eV": 1.38, "stable_charges": [1, 0, -1], "transition_levels": [{"charges": "+1/0", "above_valence_band_eV": 0.9, "below_conduction_band_eV": 0.48}, {"charges": "0/-1", "above_valence_band_eV": 1.23, "below_conduction_band_eV": 0.15}], "capture_of_a_carrier": {"check_of_the_relaxation_energy": {"method": "r²SCAN+rVV10 in VASP, on its own structures, corrected for each cell's size", "in_the_first_supercell_at_one_k_point_eV": 0.12, "in_114_atoms_with_four_k_points_eV": 0.14}, "charge_before": 0, "captures": "hole", "zero_phonon_line_eV": 0.9, "relaxation_energy_eV": 0.2, "mean_phonon_energy_meV": 27, "huang_rhys_factor": 7.4, "classical_barrier_to_nonradiative_capture_eV": 0.59, "emission_peak_if_radiative_eV": 0.7, "emission_width_at_300_K_eV": 0.25}}}}, "formation_energy_from_the_elements_in_mid_gap": {"about": "The guest comes from its element at 0 K, and any atom that it replaces returns to its own, so no compound limits their chemical potentials. The Fermi level is in the middle of HSE06's gap, and each method has its own lowest charge there. The elements have r²SCAN's structures and magnetic orders in each method, but for weak moments and moves worth under 0.05 eV, and any change that r²SCAN found in a larger supercell is added in each. Unless it's noted otherwise, the r²SCAN and rev-vdW-DF2 values are VASP's, shifted by our DFT code's difference from it on single points in r²SCAN. The HSE06 value comes from the same code and supercells as its levels, with no dispersion forces. The rev-vdW-DF2 value comes from single points in VASP on r²SCAN's structures and spins, at each charge within 0.5 eV of the lowest in r²SCAN. HSE06's and rev-vdW-DF2's formation energies haven't been checked against measurements.", "r²SCAN+rVV10": {"program": "VASP, shifted towards our DFT code", "charge": 1, "energy_eV": 1.48}, "HSE06": {"program": "our DFT code", "charge": 1, "energy_eV": 1.54, "by_charge_with_fermi_level_at_valence_band_top_eV": {"+1": 0.87, "0": 1.78, "−1": 3.04}}, "rev-vdW-DF2": {"program": "VASP, shifted towards our DFT code", "charge": 1, "energy_eV": 1.54}, "agreement": {"on_the_sign": "they agree", "spread_eV": 0.06, "spread_as_percent_of_the_mean_size": 4}}, "explaining_quantities": {"about": "These are for the first supercell, and the charges that came out stable, except those whose energy is only an estimate. Each functional relaxes from the last one's structure, and stops once it's predicted to gain under 8 meV more (16 in r²SCAN, after its first step), so distances may be a few hundredths of an Å off its own minimum, or still the last one's. One k-point can split bonds that should be equal, by as much as 6% for a soft centre in a narrow gap, and so a splitting of that size doesn't show a real distortion. A guest's move off its site may be false too. Orbitals are Kohn–Sham ones at the supercell's one k-point, which misses the band edges, and count from that functional's own valence-band top with no correction for the cell's charge, so they aren't transition levels. The nearest atoms needn't all be bonded.", "host_band_edges_on_r²SCAN+rVV10's_structure_with_the_mean_potentials_aligned": {"r²SCAN+rVV10": {"valence_band_top_eV": 0.0, "conduction_band_bottom_eV": 1.02}, "HSE06": {"valence_band_top_eV": -0.29, "conduction_band_bottom_eV": 1.19}}, "host_static_permittivity_in_r²SCAN_principal_values": [5.8, 14.8, 14.8], "r²SCAN+rVV10": {"moments_and_shares": "within VASP's atomic spheres", "nearest_atoms_of_the_replaced_atom_Å": {"Mo": [2.4, 2.4, 2.4]}, "by_charge": {"+1": {"no_atom_moved_in_this_functional": true, "nearest_atoms_Å": {"Mo": [2.57, 2.57, 2.57], "S": [3.2, 3.2, 3.2, 3.21, 3.21, 3.21]}, "guest_off_its_site_Å": 0.22, "largest_move_of_a_host_atom_Å": 0.05, "the_cell's_moment_μB": 0, "highest_filled_orbital": {"eV": -0.38, "percent_on_the_guest": 0}, "lowest_empty_orbital": {"eV": 0.81, "percent_on_the_guest": 7}}, "0": {"no_atom_moved_in_this_functional": true, "nearest_atoms_Å": {"Mo": [2.59, 2.6, 2.76], "S": [3.14, 3.16, 3.2, 3.22]}, "guest_off_its_site_Å": 0.3, "largest_move_of_a_host_atom_Å": 0.1, "the_cell's_moment_μB": 1, "moment_on_the_guest_μB": 0.07, "highest_filled_orbital": {"eV": 0.75, "percent_on_the_guest": 9}, "lowest_empty_orbital": {"eV": 1.12, "percent_on_the_guest": 6}}, "-1": {"no_atom_moved_in_this_functional": true, "nearest_atoms_Å": {"Mo": [2.64, 2.71, 2.72], "S": [3.19, 3.2, 3.22, 3.22, 3.22, 3.22]}, "guest_off_its_site_Å": 0.32, "largest_move_of_a_host_atom_Å": 0.1, "the_cell's_moment_μB": 2, "moment_on_the_guest_μB": 0.1, "highest_filled_orbital": {"eV": 1.06, "percent_on_the_guest": 7}, "lowest_empty_orbital": {"eV": 1.3, "percent_on_the_guest": 1}}}}, "HSE06": {"moments_and_shares": "Hirshfeld's and Voronoi's, in our DFT code", "nearest_atoms_of_the_replaced_atom_Å": {"Mo": [2.39, 2.39, 2.39]}, "by_charge": {"+1": {"no_atom_moved_in_this_functional": true, "nearest_atoms_Å": {"Mo": [2.55, 2.56, 2.56]}, "guest_off_its_site_Å": 0.22, "largest_move_of_a_host_atom_Å": 0.05, "the_cell's_moment_μB": 0, "highest_filled_orbital": {"eV": -0.42, "percent_on_the_guest": 0}, "lowest_empty_orbital": {"eV": 1.24, "percent_on_the_guest": 6}}, "0": {"nearest_atoms_Å": {"Mo": [2.58, 2.58, 2.77], "S": [3.14, 3.15, 3.21, 3.22]}, "guest_off_its_site_Å": 0.3, "largest_move_of_a_host_atom_Å": 0.13, "the_cell's_moment_μB": 1, "moment_on_the_guest_μB": 0.1, "highest_filled_orbital": {"eV": 0.51, "percent_on_the_guest": 12}, "lowest_empty_orbital": {"eV": 1.6, "percent_on_the_guest": 6}}, "-1": {"nearest_atoms_Å": {"Mo": [2.65, 2.72, 2.73], "S": [3.18, 3.19, 3.22, 3.22, 3.23, 3.23]}, "guest_off_its_site_Å": 0.32, "largest_move_of_a_host_atom_Å": 0.12, "the_cell's_moment_μB": 2, "moment_on_the_guest_μB": 0.15, "highest_filled_orbital": {"eV": 1.06, "percent_on_the_guest": 9}, "lowest_empty_orbital": {"eV": 1.64, "percent_on_the_guest": 0}}}}, "DD-RSH-CAM": {"moments_and_shares": "Hirshfeld's and Voronoi's, in our DFT code", "nearest_atoms_of_the_replaced_atom_Å": {"Mo": [2.39, 2.39, 2.39]}, "by_charge": {"+1": {"no_atom_moved_in_this_functional": true, "nearest_atoms_Å": {"Mo": [2.55, 2.56, 2.56]}, "guest_off_its_site_Å": 0.22, "largest_move_of_a_host_atom_Å": 0.05, "the_cell's_moment_μB": 0, "highest_filled_orbital": {"eV": -0.4, "percent_on_the_guest": 0}, "lowest_empty_orbital": {"eV": 1.26, "percent_on_the_guest": 6}}, "0": {"nearest_atoms_Å": {"Mo": [2.58, 2.58, 2.77], "S": [3.14, 3.15, 3.21, 3.22]}, "guest_off_its_site_Å": 0.3, "largest_move_of_a_host_atom_Å": 0.13, "the_cell's_moment_μB": 1, "moment_on_the_guest_μB": 0.09, "highest_filled_orbital": {"eV": 0.48, "percent_on_the_guest": 12}, "lowest_empty_orbital": {"eV": 1.59, "percent_on_the_guest": 6}}, "-1": {"nearest_atoms_Å": {"Mo": [2.65, 2.72, 2.73], "S": [3.18, 3.19, 3.22, 3.22, 3.23, 3.23]}, "guest_off_its_site_Å": 0.32, "largest_move_of_a_host_atom_Å": 0.12, "the_cell's_moment_μB": 2, "moment_on_the_guest_μB": 0.15, "highest_filled_orbital": {"eV": 0.99, "percent_on_the_guest": 9}, "lowest_empty_orbital": {"eV": 1.65, "percent_on_the_guest": 0}}}}}, "structure": {"host": {"relaxed_in": "r²SCAN+rVV10", "relaxed_by": "our DFT code", "cell": {"a": 3.173, "c": 12.436}, "sites": [["Mo", "2c", "1/3", "2/3", 0.25], ["S", "4f", "1/3", "2/3", 0.6249]], "starting_structure": "a measured one from the Crystallography Open Database"}, "defect_in_r²SCAN+rVV10": {"supercell_vectors_Å": [[9.52, 0.0, 0.0], [4.76, 8.244, 0.0], [0.0, 0.0, 12.436]], "the_16_nearest_atoms_from_the_guest_by_charge_Å": {"+1": [["Mo", -1.61, -0.93, 1.77], ["Mo", 1.62, -0.93, 1.77], ["Mo", 0.0, 1.87, 1.77], ["S", 3.19, 0.0, 0.23], ["S", 1.6, 2.77, 0.23], ["S", -3.2, 0.0, 0.23], ["S", -1.6, -2.77, 0.23], ["S", -1.6, 2.77, 0.23], ["S", 1.6, -2.77, 0.23], ["S", 0.0, 0.0, 3.28], ["S", -1.59, -0.92, -2.9], ["S", 0.0, 1.84, -2.89], ["S", 1.59, -0.92, -2.9], ["Mo", 0.01, -3.65, 1.79], ["Mo", -3.16, 1.83, 1.79], ["Mo", 3.17, 1.83, 1.79]], "0": [["Mo", 0.06, 1.83, 1.84], ["Mo", -1.55, -0.97, 1.84], ["Mo", 1.7, -1.02, 1.92], ["S", -1.55, 2.72, 0.3], ["S", -3.14, -0.06, 0.31], ["S", 1.67, 2.72, 0.31], ["S", -1.53, -2.82, 0.32], ["S", 3.22, -0.07, 0.34], ["S", 1.66, -2.81, 0.32], ["S", 0.07, 1.78, -2.83], ["S", 0.06, -0.05, 3.36], ["S", -1.53, -0.97, -2.83], ["S", 1.65, -0.97, -2.83], ["Mo", -3.1, 1.77, 1.87], ["Mo", 3.24, 1.78, 1.87], ["Mo", 0.08, -3.72, 1.87]], "-1": [["Mo", -1.59, -0.94, 1.89], ["Mo", 1.66, -0.96, 1.92], ["Mo", 0.0, 1.92, 1.92], ["S", -3.17, 0.0, 0.35], ["S", -1.58, -2.76, 0.34], ["S", 1.62, -2.76, 0.34], ["S", -1.58, 2.78, 0.34], ["S", 1.61, 2.77, 0.36], ["S", 3.2, 0.0, 0.36], ["S", -1.57, -0.91, -2.8], ["S", 0.02, 1.84, -2.8], ["S", 1.62, -0.91, -2.8], ["S", 0.03, 0.02, 3.39], ["Mo", 0.03, -3.64, 1.9], ["Mo", -3.14, 1.85, 1.9], ["Mo", 3.21, 1.85, 1.9]]}}}, "notes": {"on all the methods": ["Charges from +1 to −1 were calculated, in a supercell of 54 atoms whose images lie 9.5 Å apart. There, at one mean-value k-point, away from Γ, VASP relaxed 21 defect structures with PBEsol, and then, with r²SCAN+rVV10, the best at each charge that the defect held. A relaxation stops, often at its first step in the second functional, once it is predicted to gain under 4 meV more in the first or 8 meV in the second (16 after its first step), and that gain is counted. One that runs out of steps may have up to 50 meV left. The size correction (after Kumagai and Oba) uses a static permittivity of 5.8 to 14.8 by axis. That correction takes the crystal as uniform, and served for the search's comparisons of sites, structures and spins in PBEsol and r²SCAN+rVV10, and for relaxation energies. For the formation energies and levels it was then replaced, in each functional and supercell, by a like correction for a Gaussian charge in a stack of dielectric slabs, one for each layer, with 0.7 Å of vacuum between them and the same overall permittivities. That includes a dipole across the nearest gap between layers, whose size was matched to the far atoms' potentials. None of the tests against measurements used the slabs. Of the structures in PBEsol, 12 began from random distortions, at charges of +1, 0 and −1. Where PBEsol left other forms near the best there, the lowest few were relaxed in r²SCAN+rVV10 too. That stage found no clearly lower state that is counted.", "Each layer's mean position in its plane was held, since in a supercell one defect can make whole layers slide, as it couldn't in a large crystal.", "Only the nearest neighbours are listed, so longer bonds may be left out.", "Every value leaves out spin–orbit coupling, which in r²SCAN+rVV10 hardly changes the host's gap.", "The host was relaxed with its symmetry kept. On a coarser k-mesh that both codes took, VASP's gap with the supercell's PAW files differs from our DFT code's in HSE06 by +0.013 eV (+0.9%), and in DD-RSH-CAM by +0.011 eV (+0.7%).", "DD-RSH-CAM's share of exact exchange comes from the electronic permittivity in r²SCAN, and wasn't made self-consistent. Fitted to the screening in the random-phase approximation on r²SCAN's bands, its inverse range is 1.39 Å⁻¹.", "The search can still miss a lower structure. In 91 settled defects of a random sample, twelve further random starting structures at each charge that they held lowered the least energy at some Fermi level by over 0.1 eV in 11, in r²SCAN's first supercell. The median of those falls was 0.4 eV (17% of the gap), and the largest 1.9 eV. Counting unstable charges too, 27 of 424 states fell by over 0.1 eV. This record's values include no such further random structures.", "To scale any error here, 0.1 eV is 6.8% of this crystal's gap in HSE06. The tests and other runs of ours that the methods' notes cite mostly used earlier builds of the programs."], "on r²SCAN+rVV10": ["Aligned by the mean electrostatic potential, HSE06's valence-band top lies 0.29 eV below r²SCAN+rVV10's, and its conduction-band bottom 0.17 eV above r²SCAN+rVV10's, whose gap is 1.02 eV with the supercell's settings. Unless it is said below, a deep level stays put while those edges move, so its depth changes by that edge's shift.", "With r²SCAN+rVV10, VASP also relaxed the states that are stable or nearly so in a larger supercell, of 114 atoms whose images lie 13.8 Å apart, and corrected them likewise. That changed their energies by −0.02 eV at +1, −0.02 eV at 0, −0.01 eV at 0 with the electron trapped, −0.03 eV at 0 with the electron trapped in another way and −0.07 eV at −1. In that cell they and the perfect crystal were last relaxed with four k-points in place of one, which by itself changed their energies by up to 0.01 eV, except that a state with a trapped or a widely spread carrier kept one, and takes that change from a state without it. The results include those changes, while the structures and the relaxation that follows a capture are the first cell's. Any other charge takes the change of the nearest one that was repeated without a trapped carrier.", "At a charge of +1, it has 3 Mo at 2.57 Å, where S had 3 Mo at 2.40 Å. At a charge of 0, with one unpaired electron and 53% of the atoms' spin on one Mo, it has 3 Mo at 2.59 to 2.76 Å and 2 S at 3.15 Å, where S had 3 Mo at 2.40 Å and 2 S at 3.17 Å, and lies 0.3 Å off the site. At a charge of −1, with two unpaired electrons and 75% of the atoms' spin on three Mo, it has 3 Mo at 2.64 to 2.72 Å and 5 S at 3.19 to 3.22 Å, where S had 3 Mo at 2.40 Å and 5 S at 3.17 Å, and lies 0.3 Å off the site.", "The atoms then move, by 1.5 amu^½ Å in mass-weighted distance, and give 0.12 eV to phonons, so the emission peaks at 0.91 eV. By the forces that set off that motion, the phonons' mean energy is 27 meV, and so the Huang–Rhys factor is 4.5. That makes the band 0.13 eV wide at half its height in the cold, and 0.19 eV at 300 K. The two states' parabolas cross 1.7 eV up, which is the classical barrier to capture without light. Any error in HSE06's gap passes into these energies. Stiff modes rule the phonons' mean energy, so the Huang–Rhys factor is a lower bound. In our tests of an earlier version of this method in GaN, emission peaks were 0.15 to 0.9 eV too low, or 4 to 26% of its gap.", "Br₂ is taken as no richer than at 1000 K and 1 bar, and all else is at 0 K.", "The level (0/−1) lies inside r²SCAN's own conduction band, and would leave the gap if it moved with that edge to HSE06's. The level (0/−1) lies so near the conduction-band bottom that the charge −1 may not be stable.", "The chemical potentials rest on energies at 0 K in r²SCAN+rVV10, by our DFT code, of the elements, the host and any competing phases, each relaxed within its symmetry and searched for lower magnetic states in small cells. Those phases were picked from lists of known and predicted crystals by earlier calculations and learned potentials' estimates, so one may have been missed. Unmeasured cells that seem to be only the host with a little of the guest weren't counted.", "The formation energy depends only on the difference between the two chemical potentials, and other pairs may give the same."], "on HSE06": ["Our DFT code then relaxed the perfect cell and four of the defect's structures in HSE06, on the same lattice but without dispersion forces. The perfect cell's atoms moved by up to 0.02 Å, which gained 0.14 eV, and the defect's structures were given the same moves beforehand. The valence-band top and the gap of 1.35 eV are HSE06's by our DFT code for the crystal's own cell, whose atoms were relaxed likewise, but on a k-mesh and with its symmetry kept. That narrowed the gap by 0.13 eV.", "At each structure's end our DFT code searched for a lower electronic state, with the net spin free. The atoms were held in that search, so it can miss a state that is lower only once they have moved. For the states that count it found none more than 0.03 eV lower.", "With r²SCAN+rVV10, VASP also relaxed the states that are stable or nearly so in a larger supercell, of 114 atoms whose images lie 13.8 Å apart, and corrected them likewise. That changed their energies by −0.02 eV at +1, −0.02 eV at 0 and −0.07 eV at −1. In that cell they and the perfect crystal were last relaxed with four k-points in place of one, which by itself changed their energies by up to 0.01 eV, except that a state with a trapped or a widely spread carrier kept one, and takes that change from a state without it. HSE06 wasn't run in that cell, and its energies at those charges are given the same changes. Any other charge takes the change of the nearest one that was repeated without a trapped carrier. Where its own electron is spread and not trapped, that state takes the change of the one without it.", "As the Fermi level rises through the gap, the defect's charge goes from +1 to 0, then −1. (+1/0) lies 0.91 eV above the valence-band top and 0.43 eV below the conduction-band bottom. (0/−1) lies 1.26 eV above the valence-band top and 0.09 eV below the conduction-band bottom.", "At a charge of +1, it has 3 Mo at 2.56 Å, where S had 3 Mo at 2.39 Å. At a charge of 0, with one unpaired electron and 53% of the atoms' spin on one Mo, it has 3 Mo at 2.58 to 2.77 Å and 1 S at 3.14 Å, where S had 3 Mo at 2.39 Å and 1 S at 3.17 Å, and lies 0.3 Å off the site. At a charge of −1, with two unpaired electrons and 73% of the atoms' spin on three Mo, it has 3 Mo at 2.65 to 2.73 Å and 6 S at 3.18 to 3.23 Å, where S had 3 Mo at 2.39 Å and 6 S at 3.17 Å, and lies 0.3 Å off the site.", "The defect's own relaxation in HSE06 gained 0.00 eV at +1, 0.01 eV at 0 and 0.02 eV at −1.", "At a charge of 0 the defect can capture a hole from the valence-band top, which frees 0.91 eV. The atoms then move, by 1.7 amu^½ Å in mass-weighted distance, and give 0.20 eV to phonons, so the emission peaks at 0.71 eV. By the forces that set off that motion, the phonons' mean energy is 28 meV, and so the Huang–Rhys factor is 7.4. That makes the band 0.18 eV wide at half its height in the cold, and 0.25 eV at 300 K. The two states' parabolas cross 0.62 eV up, which is the classical barrier to capture without light. Any error in HSE06's gap passes into these energies. Stiff modes rule the phonons' mean energy, so the Huang–Rhys factor is a lower bound. This hybrid's light, as it's calculated here, wasn't checked against measurement.", "The level (0/−1) lies so near the conduction-band bottom that the charge −1 may not be stable."], "on DD-RSH-CAM": ["Our DFT code then relaxed the perfect cell and four of the defect's structures in DD-RSH-CAM, on the same lattice but without dispersion forces. The perfect cell's atoms moved by up to 0.02 Å, which gained 0.14 eV, and the defect's structures were given the same moves beforehand. The valence-band top and the gap of 1.38 eV are DD-RSH-CAM's by our DFT code for the crystal's own cell, whose atoms were relaxed likewise, but on a k-mesh and with its symmetry kept. That narrowed the gap by 0.11 eV. DD-RSH-CAM's share of exact exchange falls from 100% at short range to 8% at long range, which is the inverse of the crystal's electronic permittivity, and is half way between at 0.3 Å. Where a band edge is made of d levels whose shell isn't full, DD-RSH-CAM's gap can be far too wide: by 1 to 3 eV in the monoxides from MnO to NiO (Liu et al., 2020, J. Phys.: Condens. Matter 32, 015502). In our tests it is 0.7 eV too wide in TiO₂, whose shell is empty, and in LiCoO₂, whose cobalt has no moment, it is 6.5 eV where HSE06 gives 4.2.", "At each structure's end our DFT code searched for a lower electronic state, with the net spin free. The atoms were held in that search, so it can miss a state that is lower only once they have moved. For the states that count it found none more than 0.03 eV lower.", "With r²SCAN+rVV10, VASP also relaxed the states that are stable or nearly so in a larger supercell, of 114 atoms whose images lie 13.8 Å apart, and corrected them likewise. That changed their energies by −0.02 eV at +1, −0.02 eV at 0 and −0.07 eV at −1. In that cell they and the perfect crystal were last relaxed with four k-points in place of one, which by itself changed their energies by up to 0.01 eV, except that a state with a trapped or a widely spread carrier kept one, and takes that change from a state without it. DD-RSH-CAM wasn't run in that cell, and its energies at those charges are given the same changes. Any other charge takes the change of the nearest one that was repeated without a trapped carrier. Where its own electron is spread and not trapped, that state takes the change of the one without it.", "As the Fermi level rises through the gap, the defect's charge goes from +1 to 0, then −1. (+1/0) lies 0.90 eV above the valence-band top and 0.48 eV below the conduction-band bottom. (0/−1) lies 1.23 eV above the valence-band top and 0.15 eV below the conduction-band bottom.", "That puts (+1/0) 0.44 eV and (0/−1) 0.11 eV below HSE06's conduction-band bottom.", "At a charge of +1, it has 3 Mo at 2.56 Å, where S had 3 Mo at 2.39 Å. At a charge of 0, with one unpaired electron and 53% of the atoms' spin on one Mo, it has 3 Mo at 2.58 to 2.77 Å and 1 S at 3.14 Å, where S had 3 Mo at 2.39 Å and 1 S at 3.17 Å, and lies 0.3 Å off the site. At a charge of −1, with two unpaired electrons and 72% of the atoms' spin on three Mo, it has 3 Mo at 2.65 to 2.73 Å and 6 S at 3.18 to 3.23 Å, where S had 3 Mo at 2.39 Å and 6 S at 3.17 Å, and lies 0.3 Å off the site.", "The defect's own relaxation in DD-RSH-CAM gained 0.00 eV at +1, 0.02 eV at 0 and 0.03 eV at −1.", "At a charge of 0 the defect can capture a hole from the valence-band top, which frees 0.90 eV. The atoms then move, by 1.7 amu^½ Å in mass-weighted distance, and give 0.20 eV to phonons, so the emission peaks at 0.70 eV. By the forces that set off that motion, the phonons' mean energy is 27 meV, and so the Huang–Rhys factor is 7.4. That makes the band 0.18 eV wide at half its height in the cold, and 0.25 eV at 300 K. The two states' parabolas cross 0.59 eV up, which is the classical barrier to capture without light. Any error in DD-RSH-CAM's gap passes into these energies. Stiff modes rule the phonons' mean energy, so the Huang–Rhys factor is a lower bound. This hybrid's light, as it's calculated here, wasn't checked against measurement."]}, "run_times": ["HSE06 single point, with a search for lower states, in our DFT code (54 atoms): 192 s on 8 vCPUs (AMD EPYC).", "HSE06 relaxation, with a search for lower states, in our DFT code, 4 runs (54 atoms): 106 to 593 s each on 8 vCPUs (AMD EPYC, Intel Xeon).", "HSE06 band edges of the host in our DFT code (6 atoms): 6 s on 16 vCPUs (AMD EPYC).", "HSE06 relaxation of the host's own cell in our DFT code (6 atoms): 13 s on 8 vCPUs (AMD EPYC).", "HSE06 band edges of the host in our DFT code (6 atoms): 16 s on 8 vCPUs (Intel Xeon).", "HSE06 relaxation, with a search for lower states, in our DFT code (54 atoms): 17 s on one H200.", "DD-RSH-CAM single point, with a search for lower states, in our DFT code (54 atoms): 242 s on 8 vCPUs (AMD EPYC).", "DD-RSH-CAM relaxation, with a search for lower states, in our DFT code, 4 runs (54 atoms): 112 to 669 s each on 8 vCPUs (AMD EPYC, Intel Xeon).", "DD-RSH-CAM band edges of the host in our DFT code (6 atoms): 6 s on 16 vCPUs (AMD EPYC).", "DD-RSH-CAM relaxation of the host's own cell in our DFT code (6 atoms): 11 s on 8 vCPUs (AMD EPYC).", "DD-RSH-CAM band edges of the host in our DFT code (6 atoms): 17 s on 8 vCPUs (Intel Xeon).", "DD-RSH-CAM relaxation, with a search for lower states, in our DFT code (54 atoms): 24 s on one H200.", "HSE06 single point, with a search for lower states, in our DFT code (54 atoms): 9 s on one H200.", "DD-RSH-CAM single point, with a search for lower states, in our DFT code (54 atoms): 13 s on one H200.", "HSE06 single point of a reference in our DFT code, 2 runs (4 to 32 atoms): 9 to 44 s each on 8 vCPUs (AMD EPYC).", "r²SCAN+rVV10 single point, with a search for lower states, in our DFT code, 4 runs (54 atoms): 61 to 86 s each on 8 vCPUs (AMD EPYC).", "r²SCAN+rVV10 single point of a reference in our DFT code, 2 runs (4 to 32 atoms): 3 to 9 s each on 8 vCPUs (AMD EPYC, Intel Xeon).", "G₀W₀ of the host in our DFT code (6 atoms): 5 s on 32 vCPUs (AMD EPYC).", "G₀W₀ of a doped supercell in our DFT code (54 atoms): 75 s on 16 vCPUs (Intel Xeon)."]}